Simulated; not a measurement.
{"formula": "PrRu2Ge2", "space_group": "I4/mmm", "property": "relaxed structure and formation energy", "method": {"name": "r²SCAN", "program": "our DFT code", "known_error": "On compounds of trivalent lanthanides with 4f in the core in our tests, it missed measured volumes by 1.5% and five formation enthalpies by 0.1 eV per atom on average. Its competing phases and elements may have used one too. Put on one zero, their energies agreed within 0.13 meV per atom in nine of ten, but about one magnetic run in fifty ended in another state."}, "notes": ["A learned potential took the relaxation's first steps, and DFT finished it. No distortion of lower symmetry was looked for, except any that an order of spins or orbitals brings, so the crystal may be unstable against one.", "The hull is built from a list of measured and predicted phases of these elements, in the same method. Most of those were relaxed by a learned potential and then loosely by DFT, which in a few left the potential's cell as it was.", "The states at the Fermi level are averaged over about 0.1 eV.", "The formation energy is relative to double hcp Pr, hcp Ru and diamond Ge.", "Our list of phases has no other structure of this formula, so none was compared.", "Pr is calculated as trivalent, with its 4f electrons held in the core, so their moment and levels are left out. Its PAW file is pslibrary's, regenerated with an added f projector that was set by agreement with VASP.", "Holding 4f in the core leaves false steps in formation energy from one lanthanide to the next. The energy above the hull mostly cancels these steps. A frozen 4f shell overstates the lanthanides' contraction. In our r²SCAN tests against measured cells, insulators' volumes were typically 2% too large with Pr or Nd and 1 to 2% too small with Dy to Tm, against 0.5% too large with Y, La or Lu."], "structure": {"cell": {"a": 4.285, "c": 10.066}, "sites": [["Pr", "2a", 0, 0, 0], ["Ru", "4d", 0, 0.5, 0.25], ["Ge", "4e", 0, 0, 0.3648]], "relaxed_in": "r²SCAN", "before_relaxation": {"source": "a calculated one from the Materials Project", "space_group": "I4/mmm", "cell": {"a": 4.284, "c": 10.077}, "sites": [["Pr", "2a", 0, 0, 0], ["Ru", "4d", 0, 0.5, 0.25], ["Ge", "4e", 0, 0, 0.3649]]}}, "values": {"formation_energy_eV_per_atom": -0.711, "energy_above_hull_meV_per_atom": 0, "band_gap_eV": 0.0, "states_at_fermi_level_per_eV_per_atom": 0.41, "unenhanced_sommerfeld_coefficient_mJ_per_K2_per_mol_of_atoms": 0.96, "density_g_per_cm3": 8.77, "volume_Å3_per_atom": 18.48, "magnetic_order_without_4f_moments": "none", "dimensions_of_bonding": 3, "is_polar": false, "nearest_neighbours_Å": {"Ru–Ge": 2.43, "Pr–Ru": 3.3}, "neighbours": {"Pr": "8 Ru at 3.30 Å and 8 Ge at 3.32 Å [2 more Ge at 3.67 Å]", "Ru": "4 Ge at 2.43 Å, 4 Ru at 3.03 Å and 4 Pr at 3.30 Å", "Ge": "4 Ru at 2.43 Å, 1 Ge at 2.72 Å and 4 Pr at 3.32 Å [1 more Pr at 3.67 Å]"}, "lowest_mixture_of_other_formulas": [{"formula": "Pr2Ru3Ge5", "space_group": "Ibam", "share_of_atoms": 0.667, "formation_energy_eV_per_atom": -0.668, "structure_is_from": "the Materials Project"}, {"formula": "PrRuGe", "space_group": "P4/nmm", "share_of_atoms": 0.2, "formation_energy_eV_per_atom": -0.707, "structure_is_from": "the Materials Project"}, {"formula": "Ru", "share_of_atoms": 0.133}], "energy_above_that_mixture_meV_per_atom": -124}, "measured": ["The measured magnetic order of its Pr atoms is ferromagnetic (quoted by Krimmel et al., Journal of Physics: Condensed Matter, 1999). The calculation holds the 4f electrons of Pr in the core, and so leaves out their moments.", "A real order can be non-collinear, or repeat over a longer distance than any of the few arrangements that are calculated."], "notes_on_the_results": {"notes": ["The relaxed crystal is itself among the listed phases, one from the Materials Project, and the Materials Project or the COD lists a sample in its space group.", "No lower state came from starting with parallel or opposed spins."]}, "run_times": {"relaxation_and_ground_state": ["The learned potential PET-OMat, first guess at the structure, which DFT may not use (5 atoms): 9 s on 4 vCPUs (Intel Xeon).", "Our DFT code, r²SCAN single point, 13 runs: from 6 s (5 atoms, 392 k-points, light settings) to 26 s (10 atoms, 216 k-points, spin-polarised, light settings) on 4 vCPUs (AMD EPYC), summing to 2.8 min.", "Our DFT code, r²SCAN relaxation (5 atoms, 400 k-points, 5 steps): 12 s on 4 vCPUs (AMD EPYC).", "Our DFT code, r²SCAN single point with band energies (5 atoms, 512 k-points, bands at 199 k-points): 11 s on 4 vCPUs (AMD EPYC).", "Together these used 13 vCPU-minutes."]}}